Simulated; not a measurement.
{"formula": "Th2Pt4BeSi3", "space_group": "P-4m2", "property": "orbital make-up of the electronic states", "method": {"name": "r²SCAN, with Löwdin's projections of the states", "program": "our DFT code", "known_error": "In our tests on 61 crystals, our DFT code and VASP agreed within 0.05 eV on a centre and 1 point on a share nine times in ten, but another choice of orbitals often changes a share by 10 to 60% of itself, and typically moves a centre by 0.1 eV, or by 0.3 for an early metal's d and 0.7 for a metal's p."}, "notes": ["Our DFT code projects the states on free atoms' orbitals, made orthogonal by Löwdin's method, and our own script averages over energy, so counts and shares are approximate.", "A shell's centre is the mean energy of the middle 80% of its filled states, over all its element's atoms, and its marks are the means around their 10% and 90% points. Its count includes its share of the bonds, so a formally empty shell has one too.", "Energies are from the Fermi level, and states are counted down to −12 eV, or −17 for Th 6d and Si 3p. A shell may have gaps between its marks, so its centre is a mean and needn't be a level. Weight in a distant band can pull a mark far out, and the centre too.", "Densities of states are of both spins, and are converged to about 5%, except beside narrow peaks and in dips. Those at the Fermi level are averaged over about 0.1 eV, so beside a steep edge they take in its tail.", "The rest of the states lies in shells that aren't named, such as most elements' outer s, or in no orbital, as between the atoms. Most metals' empty p shells aren't projected on, so their neighbours' counts and shares take in part of that weight.", "The d shell of Th is wide enough to take in part of the neighbours' states, so its weight in the filled states and at the Fermi level can be too high.", "The f shell of Th is empty in the free atom, so its count is mixed in from other states, and its weight in the filled states and at the Fermi level depends much on the projection.", "These states are calculated without spin–orbit coupling, which would split Pt 5d, Th 5f and Th 6d."], "values": {"filled_shells": {"Th 6d": {"electrons_per_atom": 2.8, "centre_eV": -2.96, "lower_mark_eV": -7.8, "upper_mark_eV": -0.3}, "Th 5f": {"electrons_per_atom": 0.5, "centre_eV": -2.29, "lower_mark_eV": -5.7, "upper_mark_eV": -0.2}, "Pt 5d": {"electrons_per_atom": 8.9, "centre_eV": -4.29, "lower_mark_eV": -6.2, "upper_mark_eV": -2.2}, "Si 3p": {"electrons_per_atom": 2.8, "centre_eV": -4.05, "lower_mark_eV": -6.7, "upper_mark_eV": -0.7}}, "states_at_the_fermi_level_per_eV_per_atom": 0.54, "mean_states_per_eV_per_atom_in_ranges_from_the_fermi_level": {"−1.5 to 0 eV": 0.55, "−0.3 to 0 eV": 0.69, "0 to 0.3 eV": 0.45, "0 to 1.5 eV": 0.33}, "shares_at_the_fermi_level_percent": {"Th 6d": 25, "Pt 5d": 25, "Si 3p": 19, "Th 5f": 8, "the rest": 23}, "states_at_the_fermi_level_per_eV_per_atom_of_its_element": {"Th 6d": 0.67, "Th 5f": 0.22, "Pt 5d": 0.34, "Si 3p": 0.35}}, "structure": {"cell": {"a": 4.216, "c": 9.855}, "sites": [["Th", "2g", 0, 0.5, 0.2562], ["Pt", "1a", 0, 0, 0], ["Pt", "1b", 0.5, 0.5, 0], ["Pt", "2g", 0, 0.5, 0.6209], ["Be", "1c", 0.5, 0.5, 0.5], ["Si", "1d", 0, 0, 0.5], ["Si", "2g", 0, 0.5, 0.8657]], "relaxed_in": "r²SCAN", "starting_structure": "a calculated one from the Alexandria database"}, "ground_state": {"method": "r²SCAN", "program": "our DFT code", "energy_above_hull_meV_per_atom": 1, "magnetic_order": "none"}, "notes_on_the_results": {"notes": ["Within 1.5 eV of the Fermi level the density of states, per eV and atom and averaged over about 0.1 eV, is highest (0.74) at −0.15 eV. It stays above half of that from −1.93 to +0.28 eV, which reaches beyond those 1.5 eV. Within 1.5 eV of the Fermi level it is lowest (0.23) at +1.45 eV."]}, "run_times": {"this_property": ["Our DFT code, r²SCAN single point with density of states (10 atoms, 324 k-points, 1,792-point k-mesh for the density of states): 49 s on 16 vCPUs (Intel Xeon)."]}}